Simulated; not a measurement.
{"formula": "Cs2S", "space_group": "Pnma", "property": "Bader charges", "method": {"name": "r²SCAN+rVV10, with Bader's analysis of the density", "program": "our DFT code", "known_error": "In our tests on over 100 crystals, our DFT code's and VASP's mean charges of an element differed by 0.01 e in the median, and by about 0.3 e at most, in perchlorates, where our DFT code's match a calculation with all the electrons."}, "notes": ["A Bader charge is not an oxidation state: in a salt it's usually smaller, and in an alloy it also counts how the atoms share the space.", "Our own script averages the atoms' charges, and gives any maximum of the density on a bond between two like atoms of a non-metal or metalloid to those atoms.", "The remaining notes are on the crystal's structure and ground state.", "The gap in r²SCAN+rVV10 is typically 20 to 30% too narrow, by our tests."], "values": {"mean_charges_e": {"Cs": 0.74, "S": -1.48}, "mean_basin_volumes_Å3": {"Cs": 37.9, "S": 41.1}}, "structure": {"cell": {"a": 8.416, "b": 5.356, "c": 10.377}, "sites": [["Cs", "4c", 0.0268, 0.25, 0.1769], ["Cs", "4c", 0.1495, 0.25, 0.5731], ["S", "4c", 0.2419, 0.25, 0.8897]], "relaxed_in": "r²SCAN+rVV10", "starting_structure": "a measured one from the Crystallography Open Database"}, "ground_state": {"method": "r²SCAN+rVV10", "program": "our DFT code", "energy_above_hull_meV_per_atom": 0, "magnetic_order": "none"}, "run_times": {"this_property": ["Our DFT code, r²SCAN+rVV10 single point with Bader charges (12 atoms, 90 k-points): 35 s on 4 vCPUs (AMD EPYC)."]}}